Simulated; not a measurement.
{"formula": "Y2Ta2GeSi", "space_group": "P4mm", "property": "Bader charges", "method": {"name": "r²SCAN, with Bader's analysis of the density", "program": "our DFT code", "known_error": "In our tests on over 100 crystals, our DFT code's and VASP's mean charges of an element differed by 0.01 e in the median, and by about 0.3 e at most, in perchlorates, where our DFT code's match a calculation with all the electrons."}, "notes": ["A Bader charge is not an oxidation state: in a salt it's usually smaller, and in an alloy it also counts how the atoms share the space.", "Our own script averages the atoms' charges, and gives any maximum of the density on a bond between two like atoms of a non-metal or metalloid to those atoms.", "Electrons between the atoms, as in an electride, count as an atom's unless the density has a maximum there.", "The values leave out spin–orbit coupling.", "The remaining notes are on the crystal's structure and ground state.", "r²SCAN can give a metal moments that are too large, or that the real one lacks, and can choose the wrong order."], "structure": {"cell": {"a": 3.997, "c": 7.853}, "sites": [["Y", "1a", 0, 0, 0], ["Y", "1b", 0.5, 0.5, 0.2952], ["Ta", "2c", 0.5, 0, 0.6521], ["Ge", "1a", 0, 0, 0.4083], ["Si", "1b", 0.5, 0.5, 0.8848]], "relaxed_in": "r²SCAN", "starting_structure": "a calculated one from the Open Quantum Materials Database"}, "values": {"mean_charges_e": {"Y": 1.51, "Ta": 0.4, "Ge": -1.89, "Si": -1.92}, "mean_basin_volumes_Å3": {"Y": 17.3, "Ta": 18.1, "Ge": 27.5, "Si": 27.1}}, "ground_state": {"method": "r²SCAN", "program": "our DFT code", "energy_above_hull_meV_per_atom": 45, "magnetic_order": "ferromagnetic"}, "run_times": {"this_property": ["Our DFT code, r²SCAN single point with Bader charges (6 atoms, 784 k-points, spin-polarised): 64 s on 4 vCPUs (AMD EPYC)."]}}